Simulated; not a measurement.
{"fragment": "Hf(N(CH3)2)2N", "formula": "HfC4H12N3", "face": "HfN(100)", "about": "Part of a network of reactions for the thermal atomic layer deposition of HfN on itself. The slab was cut from the crystal at rev-vdW-DF2's lattice (a = 4.529 Å), and is 6.9 Å thick, with its lowest 50% of atoms held and Hf and N outermost. In rev-vdW-DF2 it had the lowest surface energy of 6 endings with the film's own formula, of 6 low-index faces that aren't polar, each in its smallest cell. In rev-vdW-DF2's tests of this slab with Cl, CO and an adatom, a finer k-mesh than the energies' moved an energy of adsorption by up to 0.02 eV (1.1%), a wider cell (where the site was the same) by 0.01 eV (0.6%), and more held layers by 0.07 eV (3.0%), where the percentages are of those energies' mean size. Its low work function can bring the program's warning of density in the vacuum, but 7.5 Å more vacuum moved the energies of NH₃, NH₂ and Br by at most 0.001 eV (0.1% of their binding). Vibrations are taken on a rigid slab, so by the reduced mass the stretch of a bond to one of its N, other than H's, can be a quarter or more too low.", "method": "Plane-wave PAW DFT. rev-vdW-DF2 made the structures and vibrations, from starts that learned potentials proposed, and r²SCAN+rVV10, optB88-vdW and RPBE are single points on those structures. optB88-vdW is close kin to rev-vdW-DF2, so their agreement shows little, and RPBE has no dispersion, so it binds large fragments too weakly. A star marks what is adsorbed. Each fragment is alone in its cell on a clean face, where a film that grows is crowded and rough. Energies are electronic, with no zero-point energy unless they say so. The slab is Hf40N40, with its lowest 40 atoms held, in a cell of 1.03 nm² by 27.5 Å, with a dipole correction. Its k-mesh is 2×2 shifted for structures and 3×3 for energies, which are extrapolated from a Gaussian smearing of 0.2 eV. Each energy had a search for lower electronic states. rev-vdW-DF2's also tested for a magnet, and the other methods have spin only where it found one. Free molecules and solids were relaxed in rev-vdW-DF2 too, in cells and meshes of their own, and each method has one cutoff for them and the slab. Atoms count as bonded within 1.22 times the sum of their covalent radii plus 0.1 Å, and hollows of different stacking aren't told apart. Wavenumbers are with the slab held still, so by the reduced mass the stretch of a bond to one of its atoms is too low, by up to about half where that atom is much the lighter.", "search": "The learned potential PET-MAD relaxed 112 starts, which were made by docking it at random sites. It then tried 96 changes to the lowest. Another learned potential relaxed 144 more starts. DFT relaxed 2 of the proposed structures.", "known_errors": ["Against 9 binding energies of H, O and small molecules on Ru, Rh and Ir, derived from measurements, the mean absolute error was 0.33 eV (29% of the mean size) in rev-vdW-DF2, 0.49 (43%) in r²SCAN+rVV10, 0.33 (29%) in optB88-vdW and 0.29 (25%) in RPBE. In rev-vdW-DF2, all of them were too strong. RPBE's error is mostly that of NH₃ and two alkanes, which it binds too weakly or not at all. In rev-vdW-DF2, 7 differences between them of over 0.2 eV (0.61 on average) were 25% off, and 100% had the right sign. So rev-vdW-DF2 missed our pass mark (0.2 eV and 25%, with differences under 50% off and 85% right in sign). Trends between faces are barely tested. No measured case had a halogen, a precursor or a large ligand, or was on Mo or a compound.", "In all 26 whole reactions that were checked against tabulated enthalpies (of metal halides, carbonyls and RuO₄), all four methods put the way from the gaseous precursor to the film too far uphill, by a mean 1.6 to 1.9 eV a molecule (47% to 57% of the mean size). Their spread doesn't show this error, and how it's shared among the steps is unknown.", "A random 75 early fragments were searched again, about three times as hard and from another seed. In rev-vdW-DF2 that found a state over 0.1 eV lower (3% of a mean formation energy) in 6 of them, by at most 0.8 eV. The larger ones among them had had about 50 to 65 starts on PET-MAD, where later ones have 112."], "formation_energy_eV": {"reaction": "Hf(solid) + 4 CH4(g) + 3 NH3(g) → Hf(N(CH3)2)2N* + 6.5 H2(g)", "rev-vdW-DF2": -0.07, "r²SCAN+rVV10": -0.16, "optB88-vdW": -0.62, "RPBE": 2.76, "range": "3.38 eV, 375% of their mean size (0.55 eV without RPBE)", "signs": "differ, but only by RPBE's"}, "in_rev-vdW-DF2": {"bonded": "Hf to 4 Hf and 1 N; N to 1 Hf (×3)", "bonds_to_the_slab_Å": {"Hf1–N(s)": [2.11], "Hf1–Hf(s)": [3.0, 3.19, 3.19, 3.37], "N6–Hf(s)": [2.38], "N15–Hf(s)": [2.39], "N20–Hf(s)": [2.01]}, "own_bonds_Å": {"Hf1–N6": 2.25, "C2–N6": 1.47, "N6–C7": 1.48, "Hf1–N15": 2.25, "C11–N15": 1.48, "N15–C16": 1.47, "Hf1–N20": 1.88}, "bader_charge_e": -0.92, "bader_charges_e": {"Hf1": 1.91, "C2": 0.31, "N6": -1.21, "C7": 0.29, "C11": 0.29, "N15": -1.21, "C16": 0.31, "N20": -1.4}, "work_function_eV": {"clean": 2.87, "with_it": 2.87}, "d_band_centre_of_the_bonded_atoms_when_clean_eV": 1.44, "largest_move_of_a_slab_atom_Å": 0.31, "wavenumbers_cm-1": "77 85 93 100 150 150 158 161 172 233 236 245 247 270 274 278 282 284 368 377 473 482 589 737 899 908 1023 1025 1068 1071 1097 1098 1114 1117 1201 1202 1369 1370 1394 1395 1407 1411 1426 1428 1437 1439 1449 1452 2753 2780 2804 2829 2875 2879 2886 2887 2977 2980 3013 3024", "structure_Å": "Hf1 0.00 0.00 2.16; C2 -0.03 3.15 2.92; H3 -0.03 3.13 4.03; H4 0.35 4.16 2.64; H5 -1.07 3.06 2.57; N6 0.81 2.09 2.37; C7 2.16 2.23 2.94; H8 2.59 3.23 2.69; H9 2.13 2.17 4.05; H10 2.81 1.43 2.58; C11 -0.57 -3.05 2.96; H12 -0.52 -2.98 4.06; H13 -1.14 -3.98 2.72; H14 0.46 -3.14 2.58; N15 -1.23 -1.87 2.37; C16 -2.58 -1.79 2.93; H17 -2.57 -1.78 4.03; H18 -3.21 -2.67 2.63; H19 -3.10 -0.88 2.58; N20 1.68 -0.86 2.13; Hf(s) -2.23 1.12 -0.10; Hf(s) -1.19 -2.02 -0.01; Hf(s) 0.90 2.15 -0.02; Hf(s) 1.99 -1.00 0.15; N(s) -0.12 0.06 0.05"}, "run_times": ["a search for a fragment's poses with the learned potential PET-MAD (100 atoms): 471 s on 16 vCPUs (Intel Xeon).", "relaxations with a learned potential, and not DFT (100 atoms): 23 s on one shared H100.", "rev-vdW-DF2 relaxation of a slab, 3 runs (80 to 100 atoms): 41 to 460 s each on 16 vCPUs (AMD EPYC).", "rev-vdW-DF2 single point on a slab, with a search for lower electronic states, 3 runs (80 to 100 atoms): 36 to 1,875 s each on 16 vCPUs (AMD EPYC, Intel Xeon).", "r²SCAN+rVV10 single point on a slab, with a search for lower electronic states, 2 runs (80 to 100 atoms): 328 to 335 s each on 16 vCPUs (Intel Xeon).", "optB88-vdW single point on a slab, with a search for lower electronic states, 2 runs (80 to 100 atoms): 84 to 99 s each on 16 vCPUs (AMD EPYC, Intel Xeon).", "RPBE single point on a slab, with a search for lower electronic states, 2 runs (80 to 100 atoms): 116 to 241 s each on 16 vCPUs (Intel Xeon).", "rev-vdW-DF2 force constants of an adsorbate by finite differences in the DFT code, 4 runs (100 atoms): 472 to 2,109 s each on 16 vCPUs (AMD EPYC, Intel Xeon)."]}